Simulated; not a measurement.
{"step": "CH3CH2OH* → CH3CH2O* + H*", "covered_by": "O*, 10 in the cell, or 9.8 a nm²", "face": "Ru(0001)", "about": "Part of a network of reactions for the thermal atomic layer deposition of Ru on itself. The slab was cut from the crystal at rev-vdW-DF2's lattice (a = 2.711, c = 4.276 Å), and is 6.4 Å thick, with its lowest 50% of atoms held. In rev-vdW-DF2's tests of this slab with Cl, CO and an adatom, a finer k-mesh than the energies' moved an energy of adsorption by up to 0.01 eV (0.5%), a wider cell (where the site was the same) by 0.01 eV (0.6%), and more held layers by 0.07 eV (3.3%), where the percentages are of those energies' mean size.", "method": "Plane-wave PAW DFT in our DFT code. rev-vdW-DF2 made the structures and vibrations, from starts that learned potentials proposed, and r²SCAN+rVV10, optB88-vdW and RPBE are single points on those structures. optB88-vdW is close kin to rev-vdW-DF2, so their agreement shows little. RPBE has no dispersion, so it binds large fragments too weakly, to the slab and to each other. A star marks what is adsorbed. Energies are electronic, with no zero-point energy unless they say so. PET-MAD ran with D3 dispersion. The slab is Ru64, with its lowest 32 atoms held, in a cell of 1.02 nm² by 25 Å, with a dipole correction. Its k-mesh is 2×2 shifted for structures and 3×3 shifted for energies, which are extrapolated from a Gaussian smearing of 0.2 eV. Each energy had a search for lower electronic states. rev-vdW-DF2's also tested for a magnet, and the other methods have spin only where it found one. In a bond or a structure the slab's atoms are marked (s) and the layer's (l), and z is from the slab's highest atom under the layer alone. Atoms count as bonded within 1.22 times the sum of their covalent radii plus 0.1 Å, and hollows of different stacking aren't told apart. Wavenumbers are with the slab held still, so by the reduced mass the stretch of a bond to one of its atoms is too low, by up to about half where that atom is much the lighter. The layer is held still too, so the stretch of a heavy atom's bond to one of its light atoms can be several times too low. The layer's copies are spectators, and whatever the equation names is added to them. Every structure has that same count, which stay whole on the slab but are arranged anew, and its energy is taken against the layer alone, as its own search arranged it, which needn't be the lowest way. What is added can squeeze the spectators into the rest of a small cell, which can cost more than on a wide face at this coverage. Only a metal atom that is added, bare or in a complex, may bond to spectators, and not if one of its ligands is their like. Any other bond to one counts as another species, and so as another step. Whether such a layer would form, or last at a process's temperature, isn't tested here. Each reactant and product is at its lowest found, in a cell of its own with the whole layer.", "the_layer_alone_in_rev-vdW-DF2": {"copies_by_their_bonds": {"O to 3 Ru": 10}}, "search": "The learned potential PET-MAD began 18 scans and 40 guesses with the bonds half made, tried tops in 80 further arrangements of the spectators, and refined the lowest. DFT tried 3 of its lowest paths, and a lower one may exist. Moves between sites, of the spectators too, are taken to be faster than the step.", "known_errors": ["Against 15 barriers of small molecules on Ru, Rh, Ir and NiAl, derived from measurements (three are those of functionals that match molecular beams, one of them RPBE), the mean absolute error was 0.41 eV (46% of the mean size) in rev-vdW-DF2, 0.50 (55%) in r²SCAN+rVV10, 0.35 (39%) in optB88-vdW and 0.16 (18%) in RPBE. On average rev-vdW-DF2 put the 7 from the gas 0.56 eV (77%) too low, the 5 splittings on the surface 0.29 eV (31%) too low and the 3 recombinations 0.28 eV (22%) too high. In rev-vdW-DF2, 29 differences between them of over 0.2 eV (0.87 on average) were 58% off, and 86% had the right sign. So rev-vdW-DF2 missed our pass mark (0.2 eV and 25%, with differences under 50% off and 85% right in sign). RPBE met it. Trends between faces are barely tested. No measured case had a halogen, a precursor or a large ligand, or was on Mo or a silicide.", "That check is of clean faces. Among spectators only two values were checked, water's binding among O on Ru and CO's barrier to burning among O on Rh (with 0.44 of a layer, against the measured 0.5), and the mean absolute error was 0.18 eV (20% of the mean size) in rev-vdW-DF2, 0.33 (37%) in r²SCAN+rVV10, 0.18 (21%) in optB88-vdW and 0.27 (30%) in RPBE. These are too few for a pass.", "A lower arrangement may exist. A fragment that is no step's reactant has seldom had such a start.", "Of 161 random states and tops on covered faces, a search twice as long from another seed found one lower by over 0.1 eV for 29 (18%), by 1.12 eV at most, and only a higher one for 25. It found one for 1 of the 2 that had none.", "In 14 random cases with no spin in the narrower cells, VASP's r²SCAN+rVV10 gave the saddles' heights over their two ends within 0.008 eV of this program's on average (1.0% of their mean size), and 0.04 eV at worst."], "outcome": "The top is a saddle that was converged on DFT's forces, with a negative curvature along its mode. DFT relaxations from its two sides gave the structures before and after it. Those could stop at 0.05 eV/Å, so either may be a shelf and no true minimum.", "top_above_the_reactants_eV": {"covered": {"rev-vdW-DF2": 1.21, "r²SCAN+rVV10": 1.34, "optB88-vdW": 1.28, "RPBE": 1.25, "range": "0.13 eV, 10% of their mean size (0.13 eV without RPBE)"}, "clean": {"rev-vdW-DF2": 0.72, "r²SCAN+rVV10": 0.77, "optB88-vdW": 0.77, "RPBE": 0.85}}, "top_above_the_free_molecule_eV": {"covered": {"rev-vdW-DF2": 0.04, "r²SCAN+rVV10": -0.09, "optB88-vdW": 0.03, "RPBE": 1.03, "range": "1.12 eV, 376% of their mean size (0.13 eV without RPBE)", "signs": "differ"}, "clean": {"rev-vdW-DF2": -0.12, "r²SCAN+rVV10": -0.25, "optB88-vdW": -0.11, "RPBE": 0.83}}, "top_above_the_products_eV": {"covered": {"rev-vdW-DF2": 0.83, "r²SCAN+rVV10": 0.98, "optB88-vdW": 0.83, "RPBE": 0.68, "range": "0.30 eV, 36% of their mean size (0.15 eV without RPBE)"}, "clean": {"rev-vdW-DF2": 1.47, "r²SCAN+rVV10": 1.6, "optB88-vdW": 1.47, "RPBE": 1.39}}, "reaction_energy_eV": {"covered": {"rev-vdW-DF2": 0.37, "r²SCAN+rVV10": 0.36, "optB88-vdW": 0.46, "RPBE": 0.57, "range": "0.21 eV, 48% of their mean size (0.10 eV without RPBE)", "signs": "agree"}, "clean": {"rev-vdW-DF2": -0.75, "r²SCAN+rVV10": -0.83, "optB88-vdW": -0.7, "RPBE": -0.54}}, "rise_of_the_top_from_the_clean_face_eV": {"rev-vdW-DF2": 0.16, "r²SCAN+rVV10": 0.16, "optB88-vdW": 0.14, "RPBE": 0.2, "range": "0.06 eV, 36% of their mean size (0.02 eV without RPBE)", "signs": "agree"}, "rates": {"about": "By transition-state theory, at kT/h over the highest in free energy of the top and the two sides, with no tunnelling, diffusion or count of equivalent paths. Where two fragments meet, a constant is per site, and is to be multiplied by both coverages. The adsorbate's atoms vibrate harmonically on a rigid slab, with imaginary modes and those under 50 cm⁻¹ raised to that, which understates the entropy of what is loosely bound. They leave out the layer's own vibrations and the entropy of its arrangements.", "°C": [200, 300, 400], "forward": {"rev-vdW-DF2_zero_point_change_to_the_top_eV": -0.23, "rev-vdW-DF2_prefactor_over_the_top_at_300_°C_per_s": "9.0e+12", "log10_rate_constant_per_s": {"rev-vdW-DF2": [2.5, 4.4, 5.7], "r²SCAN+rVV10": [1.1, 3.2, 4.7], "optB88-vdW": [1.7, 3.7, 5.2], "RPBE": [2.1, 4.0, 5.4], "range": [1.4, 1.2, 1.0], "range_without_RPBE": [1.4, 1.2, 1.0]}}, "backward": {"rev-vdW-DF2_zero_point_change_to_the_top_eV": -0.1, "rev-vdW-DF2_prefactor_over_the_top_at_300_°C_per_s": "2.4e+13", "log10_rate_constant_per_s": {"rev-vdW-DF2": [5.5, 7.0, 8.0], "r²SCAN+rVV10": [3.9, 5.6, 6.9], "optB88-vdW": [5.5, 7.0, 8.0], "RPBE": [7.2, 8.3, 9.2], "range": [3.3, 2.7, 2.3], "range_without_RPBE": [1.6, 1.4, 1.1]}}, "from_the_gas": {"about": "Of an ideal gas that is trapped at every collision, and then either leaves or takes this step, on 15 sites a nm². It assumes a free way to where the path begins, which may be a ready hole in the layer, so the real chance may be orders of magnitude lower.", "collisions_per_site_and_s_at_10_Pa": [12000.0, 11000.0, 10000.0], "log10_chance_per_collision_if_the_way_in_is_free": {"rev-vdW-DF2": [-2.8, -2.9, -2.9], "r²SCAN+rVV10": [-1.5, -1.8, -2.0], "optB88-vdW": [-2.8, -2.8, -2.9], "RPBE": [-13.4, -11.6, -10.3], "range": [11.9, 9.8, 8.3], "range_without_RPBE": [1.3, 1.1, 0.9]}}}, "in_rev-vdW-DF2": {"apart": {"CH3CH2OH*": "O to 1 Ru", "CH3CH2O*": "O to 3 Ru", "H*": "H to 3 Ru"}, "along_the_path": {"before": {"eV_against_the_top_on_the_structures_mesh": -1.2, "parting_O8–H9_Å": 0.98, "bonded": "O to 1 Ru"}, "top": {"eV_against_the_top_on_the_structures_mesh": 0.0, "parting_O8–H9_Å": 1.5, "bonded": "O to 1 Ru; H to 2 Ru"}, "after": {"eV_against_the_top_on_the_structures_mesh": -0.34, "parting_O8–H9_Å": 2.41, "bonded": "O to 1 Ru; H to 2 Ru"}}, "at_the_top": {"bonds_to_the_slab_Å": {"O8–Ru(s)": [2.03], "H9–Ru(s)": [1.94, 1.95]}, "own_bonds_Å": {"C1–H2": 1.1, "C1–H3": 1.1, "C1–H4": 1.1, "C1–C5": 1.52, "C5–H6": 1.1, "C5–H7": 1.1, "C5–O8": 1.44}, "bader_charge_e": -0.23, "bader_charges_e": {"C1": 0.04, "H2": 0.01, "H3": 0.01, "H4": 0.01, "C5": 0.46, "H6": 0.04, "H7": 0.04, "O8": -0.94, "H9": 0.1}, "work_function_eV": {"the_layer_alone": 6.38, "with_it": 5.8}, "wavenumbers_cm-1": "1058i 35 76 103 158 207 244 258 511 573 789 867 924 984 1067 1108 1250 1326 1355 1423 1428 1448 2925 2950 2966 3020 3030", "to_the_nearest_spectators_Å": ["H7–O(l) 2.42", "H6–O(l) 2.59", "H9–O(l) 2.74"], "structure_Å": "C1 0.00 0.00 4.25; H2 -0.01 -1.10 4.27; H3 -1.04 0.36 4.31; H4 0.55 0.36 5.13; C5 0.67 0.50 2.99; H6 0.69 1.60 2.94; H7 1.71 0.14 2.91; O8 -0.08 0.03 1.86; H9 0.14 -1.30 1.19; Ru(s) 0.08 0.37 -0.13; Ru(s) -1.19 -2.01 -0.04; Ru(s) 1.43 -2.00 -0.08; O(l) 2.73 -1.16 1.14; O(l) 0.20 3.42 1.16; O(l) -1.33 -3.61 1.19"}}, "doubts": ["The barrier to getting through the layer from the gas has no estimate here, and may be what limits this step."], "run_times": ["a search for a fragment's layers with the learned potential PET-MAD (82 atoms): 707 s on 16 vCPUs (AMD EPYC).", "anneals by molecular dynamics, and relaxations with a learned potential, and not DFT (74 atoms): 107 s on one shared H100.", "relaxations with a learned potential, and not DFT (74 atoms): 1 s on one shared H100.", "rev-vdW-DF2 relaxation of a slab in our DFT code, 4 runs (74 atoms): 36 to 42 s each on 16 vCPUs (AMD EPYC).", "rev-vdW-DF2 single point on a slab in our DFT code, with a search for lower electronic states, 4 runs (74 to 83 atoms): 19 to 300 s each on 16 vCPUs (AMD EPYC).", "a search for a fragment's poses with the learned potential PET-MAD (73 atoms): 153 s on 16 vCPUs (AMD EPYC).", "a search for a step's saddles with the learned potential PET-MAD, 2 runs (73 to 83 atoms): 772 to 774 s each on 16 vCPUs (AMD EPYC).", "a search for a fragment's poses among spectators with the learned potential PET-MAD (83 atoms): 362 s on 16 vCPUs (Intel Xeon).", "rev-vdW-DF2 search for a saddle and its ends in our DFT code, with the learned potential PET-MAD choosing the steps (83 atoms): 860 s on 16 vCPUs (AMD EPYC).", "r²SCAN+rVV10 single point on a slab in our DFT code, with a search for lower electronic states, 2 runs (74 to 83 atoms): 116 to 507 s each on 16 vCPUs (AMD EPYC, Intel Xeon).", "optB88-vdW single point on a slab in our DFT code, with a search for lower electronic states, 2 runs (74 to 83 atoms): 38 to 57 s each on 16 vCPUs (AMD EPYC).", "RPBE single point on a slab in our DFT code, with a search for lower electronic states, 2 runs (74 to 83 atoms): 33 to 114 s each on 16 vCPUs (AMD EPYC, Intel Xeon).", "rev-vdW-DF2 force constants of an adsorbate by finite differences in our DFT code, 2 runs (83 atoms): 537 to 634 s each on 16 vCPUs (AMD EPYC, Intel Xeon)."]}